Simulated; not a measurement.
{"formula": "Cu3Ag", "space_group": "P4/nmm", "property": "relaxed structure and formation energy", "method": {"name": "r²SCAN", "program": "dft", "known_error": "On alloys and other crystals with few anions or none in our tests, it missed measured formation enthalpies by 0.05 eV per atom and volumes by 1.5% on average. Its competing phases and elements may have used one too. Put on one zero, their energies agreed within 0.13 meV per atom in nine of ten, but about one magnetic run in fifty ended in another state."}, "notes": ["The hull is built from a list of measured and predicted phases of these elements, in the same method. Most of those were relaxed by a learned potential and then loosely by DFT, which in a few left the potential's cell as it was.", "In our tests the cohesive energies of 22 transition metals missed by 0.4 eV per atom on average, and a compound carries its elements' errors in proportion.", "The states at the Fermi level are averaged over about 0.1 eV.", "A label such as Cu1 counts that element's sites, in the structure's order.", "The formation energy is relative to fcc Cu and fcc Ag."], "caution": "Some of these results are doubtful; see the notes after them.", "structure": {"origin_choice": 2, "cell": {"a": 2.772, "c": 13.468}, "sites": [["Cu", "2c", 0.25, 0.25, 0.056], ["Cu", "2c", 0.25, 0.25, 0.2796], ["Cu", "2c", 0.25, 0.25, 0.8324], ["Ag", "2c", 0.25, 0.25, 0.5814]], "relaxed_in": "r²SCAN", "before_relaxation": {"source": "a calculated one from the Open Quantum Materials Database", "space_group": "Pmmn", "origin_choice": 2, "cell": {"a": 2.719, "b": 3.498, "c": 11.24}, "sites": [["Cu", "2a", 0.25, 0.25, 0.0563], ["Cu", "2a", 0.25, 0.25, 0.2803], ["Cu", "2a", 0.25, 0.25, 0.8298], ["Ag", "2a", 0.25, 0.25, 0.5821]]}}, "values": {"formation_energy_eV_per_atom": 0.057, "energy_above_hull_meV_per_atom": 57, "cohesive_energy_eV_per_atom": 3.58, "band_gap_eV": 0.0, "states_at_fermi_level_per_eV_per_atom": 0.29, "unenhanced_sommerfeld_coefficient_mJ_per_K2_per_mol_of_atoms": 0.69, "density_g_per_cm3": 9.58, "volume_Å3_per_atom": 12.93, "magnetic_order": "none", "dimensions_of_bonding": 3, "is_polar": false, "nearest_neighbours_Å": {"Cu–Cu": 2.47, "Cu–Ag": 2.71}, "neighbours": {"Cu1": "12 Cu (8 at 2.47 and 4 at 2.77 Å)", "Cu2": "8 Cu (4 at 2.47 and 4 at 2.77 Å) and 4 Ag at 2.71 Å", "Cu3": "12 Cu (8 at 2.47 and 4 at 2.77 Å)", "Ag": "4 Cu at 2.71 Å and 8 Ag (4 at 2.77 and 4 at 2.94 Å) [cuboctahedron]"}, "lowest_mixture_of_other_formulas": [{"formula": "Cu", "share_of_atoms": 0.75}, {"formula": "Ag", "share_of_atoms": 0.25}], "energy_above_that_mixture_meV_per_atom": 57}, "notes_on_the_results": {"notes": ["DFT reaches this structure both by itself and after a learned potential has taken the relaxation's first steps. No distortion of lower symmetry was looked for, except any that an order of spins or orbitals brings, so the crystal may be unstable against one.", "The crystal's relaxation began in space group Pmmn with 8 atoms in the primitive cell, and ended within 0.03 Å of the higher symmetry of space group P4/nmm.", "Learned potentials relaxed some other structures of this formula and put them higher, and DFT didn't calculate them, so one may still be lower.", "No lower state came from starting with parallel spins."]}, "run_times": {"relaxation_and_ground_state": ["The learned potential PET-MAD, first guess at the structure, which DFT may not use (8 atoms): 14 s on 4 vCPUs (AMD EPYC).", "r²SCAN single point, 9 runs (8 atoms): from 7 s (324 k-points, light settings) to 18 s (100 k-points, spin-polarised) on 4 vCPUs, summing to 1.8 min.", "r²SCAN relaxation, 5 runs (8 atoms): from 10 s (360 k-points, 10 steps) to 21 s (900 k-points, 9 steps) on 16 vCPUs (AMD EPYC), summing to 78 s.", "r²SCAN relaxation (8 atoms, 140 k-points, 5 steps): 18 s on 4 vCPUs (Intel Xeon).", "r²SCAN single point with band energies (8 atoms, 392 k-points, bands at 382 k-points): 12 s on 16 vCPUs (AMD EPYC).", "Together these used 33 vCPU-minutes."]}}